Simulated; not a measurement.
{"formula": "Co(N2H5)2(SO4)2", "space_group": "P-1", "property": "magnetic ground state among collinear orders", "method": {"name": "r²SCAN+U+rVV10 (U = 2.3 eV on Co)", "program": "dft", "known_error": "On oxides and halides with a U in our tests, it told rightly whether a magnet has a net moment or is an antiferromagnet in 158 of 184, missed measured ordered moments by 0.3 μB on average, and gave an order to 10 of 11 that really have none. Its competing phases and elements may have used one too. Put on one zero, their energies agreed within 0.13 meV per atom in nine of ten, but about one magnetic run in fifty ended in another state."}, "notes": ["The moments are spins alone, and a site's is that within a sphere whose radius is about 0.4 of its atom's shortest bond.", "In our tests on oxides, the gap in r²SCAN with a U missed measured ones by 0.5 eV on average, and was about as often too wide as too narrow."], "caution": "Some of these results are doubtful; see the notes after them.", "values": {"magnetic_order": "antiferromagnetic", "kind_of_order_is_decided_in_this_method": true, "net_moment_μB_per_formula_unit": 0.0, "site_moments_μB": {"Co": [2.64, -2.64]}, "list_of_orders": [{"order": "the ground state's order (spins opposed in all of the Co–Co pairs at 5.32 Å, none at 5.73 Å and all at 7.25 Å)", "energy_meV_per_magnetic_atom": -1.9}, {"order": "spins opposed in all of the Co–Co pairs at 5.32 Å, all at 5.73 Å and all at 7.25 Å", "energy_meV_per_magnetic_atom": -1.9}, {"order": "spins opposed in all of the Co–Co pairs at 5.32 Å, none at 5.73 Å and none at 7.25 Å", "energy_meV_per_magnetic_atom": -1.8}, {"order": "spins opposed in all of the Co–Co pairs at 5.32 Å, all at 5.73 Å and none at 7.25 Å", "energy_meV_per_magnetic_atom": -1.8}, {"order": "parallel spins", "energy_meV_per_magnetic_atom": 0}]}, "structure": {"cell": {"a": 5.322, "b": 5.729, "c": 7.25, "alpha": 92.91, "beta": 105.5, "gamma": 98.5}, "sites": [["Co", "1a", 0, 0, 0], ["N", "2i", 0.063, 0.8269, 0.2558], ["N", "2i", 0.2599, 0.6747, 0.2834], ["H", "2i", 0.1209, 0.941, 0.378], ["H", "2i", 0.108, 0.2774, 0.7376], ["H", "2i", 0.2126, 0.5471, 0.1701], ["H", "2i", 0.2778, 0.5972, 0.412], ["H", "2i", 0.4373, 0.7809, 0.2882], ["S", "2i", 0.3609, 0.7481, 0.7809], ["O", "2i", 0.1611, 0.7288, 0.8924], ["O", "2i", 0.3045, 0.529, 0.6491], ["O", "2i", 0.34, 0.9552, 0.668], ["O", "2i", 0.3708, 0.2333, 0.0844]], "relaxed_in": "r²SCAN+U+rVV10 (U = 2.3 eV on Co)", "starting_structure": "a calculated one from the Materials Cloud three-dimensional crystals database, as copied in the data set Massive Atomic Diversity"}, "ground_state": {"method": "r²SCAN+U+rVV10", "program": "dft", "energy_above_hull_meV_per_atom": 87}, "notes_on_the_results": {"notes": ["By their coarse meshes of k-points, the list's energies can be several meV off.", "One compound that might be among its lowest competing phases, Co₉S₈ (structure by analogy, space group C222, with 34 atoms in its primitive cell), went uncalculated, so the energy above the hull may be too low.", "Spins are opposed in all of the Co–Co pairs at 5.32 Å and in none at 5.73 Å. The spins form alternating (1 0 −1) layers, 4.8 Å apart.", "This is the lowest state found from nine collinear starts. The list's distances and energies, per Co, are from rougher runs with fewer k-points, on the structure relaxed from parallel spins. With the full k-points, and relaxed only where that promised a gain, this state lies 1.9 meV per Co below parallel spins. Relaxing this order promised next to no gain, so its structure is the one to which the parallel start relaxed. The list leaves out further states, from −0.1 up.", "The electrons with a U may settle in several states, and this is the lowest that a search found in this cell."]}}